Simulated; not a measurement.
{"formula": "W2C", "space_group": "P-31m", "property": "dilute substitutional solute", "of": {"solute": "Sc", "on_the_site_of": "W"}, "method": {"name": "r²SCAN supercell, relaxed in a fixed cell and corrected for its strain", "program": "dft", "known_error": "In pure non-magnetic metals, plain r²SCAN missed 22 measured heats of solution by 0.13 eV on average and up to 0.5, 32 changes of volume by 0.6 Å³ and up to 3.8, with transition metals' the worst, and 18 bindings with a vacancy by 0.07 eV and up to 0.2, and all three heats at saturation were 0.3 to 0.7 eV too high; no compound was checked."}, "notes": ["One atom of Sc took the place of one of W in a supercell of 72 atoms that repeats every 9.5 Å, and the atoms were relaxed in the fixed cell.", "The values leave out spin–orbit coupling."], "caution": "The crystal's structure or ground state is in some doubt; see the notes after the results.", "structure": {"cell": {"a": 5.226, "c": 4.744}, "sites": [["W", "6k", 0.3321, 0, 0.2476], ["C", "1a", 0, 0, 0], ["C", "2d", "1/3", "2/3", 0.5]], "relaxed_in": "r²SCAN", "starting_structure": "a calculated one from the Open Quantum Materials Database"}, "values": {"replaces": "W", "heat_of_solution_from_its_element_eV": -1.62, "chemical_potential_of_the_replaced_atom_for_that_heat_from_its_element_eV": 0.0, "heat_of_solution_at_saturation_eV": -0.38, "change_of_volume_Å3_per_solute_atom": 2.8}, "ground_state": {"method": "r²SCAN", "program": "dft", "energy_above_hull_meV_per_atom": 127, "magnetic_order": "none"}, "notes_on_the_results": {"notes": ["Its heat of solution on W is −1.62 eV, counted from hcp Sc (space group P6_3/mmc, ferromagnetic in r²SCAN, unlike the real metal; the moments lower that metal by about 40 meV per Sc atom), so dissolving it gives off heat. By these energies the host lies above a mixture of other phases, and so can't grow in equilibrium. The conditions that those would set stand in for its growth, with a chemical potential, counted from the element at 0 K, of 0.00 eV for W. At saturation the heat on W is −0.38 eV, with chemical potentials, counted from the elements at 0 K, of −1.24 eV for Sc and 0.00 eV for W, in equilibrium with elemental W, solid WC from the Materials Project and solid Sc₂W₂C₃ from OQMD. That heat depends on how stable solid Sc₂W₂C₃ really is, for which only a predicted structure was used. With little or no cost even then, it may dissolve far beyond the dilute limit, or form a compound that isn't listed. The other elements' sites weren't calculated, and may be cheaper. The host lies 127 meV per atom above its competing phases of other formulas, and is taken as level with them for the chemical potentials, which is a convention: setting them by the host and some of those phases could move a heat by many times that much.", "Relaxing moves the nearest atoms: 3 C by 0.06 Å outwards on average. The Sc ends 0.04 Å off the site, and as nearest neighbours has 3 C at 2.18 Å. By the cell's stress and the host's bulk modulus, each atom of Sc would swell the crystal by 2.8 Å³, or 23% of a mean atom's volume. The Sc has next to no moment.", "No site between the atoms was calculated. The cell was relaxed again after the Sc had been pushed 0.3 Å off its place, so that no symmetry could hold it. That gained no more than 0.02 eV. A lower form may still have been missed. Zero-point motion and the entropy of vibrations are left out.", "The remaining notes are on the crystal's structure and ground state.", "Another structure of this formula, one from the Materials Project in space group Pbcn, lies 16 meV per atom below the crystal."]}, "run_times": {"this_property": ["Choice of a supercell: 2 s on 16 vCPUs (AMD EPYC).", "r²SCAN single point, 2 runs: 30 s (9 atoms, 1,536 k-points) and 6.6 min (72 atoms, 3×3×3 k-mesh, spin-polarised) on 4 vCPUs.", "r²SCAN single point (9 atoms, 1,536 k-points): 3 s on one H100 GPU.", "r²SCAN single point, 2 runs: 7 s (9 atoms, 1,536 k-points) and 5.6 min (72 atoms, 192 k-points) on 16 vCPUs (AMD EPYC).", "r²SCAN relaxation in a fixed cell, 3 runs (72 atoms, 3×3×3 k-mesh): from 85 s (5 steps) to 2.6 min (6 steps) on 16 vCPUs (AMD EPYC), summing to 5.7 min.", "Together these used 3.5 vCPU-hours and 3 s of an H100.", "Its runs, timed or not, include those on the perfect crystal, but not any shared ones behind its elements' energies and its competing phases."]}}